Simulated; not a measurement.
{"formula": "Ca2Rh2Sn", "space_group": "Immm", "property": "plasma frequency and Fermi velocity", "method": {"name": "r²SCAN", "program": "The DFT code and BoltzTraP2 26.3.1", "known_error": "In our tests on 28 metals, its plasma frequencies missed the measured ones by 13% in the median and were mostly too high, most of all in the magnets Fe and FeSn, at 1.7 and 2.6 times the measured."}, "notes": ["BoltzTraP2 interpolated the bands from 2158 irreducible k-points. The sums over the Fermi surface are at 300 K, without spin–orbit coupling. The plasma frequency is Drude's, unscreened. All electrons are taken to have one mean free path λ, which isn't calculated. Correlations that make electrons heavier are left out."], "caution": "The crystal's structure or ground state is in some doubt; see the notes after the results.", "values": {"plasma_frequency_eV": 4.59, "rms_fermi_velocity_1e5_m_per_s": 5.39, "resistivity_times_mean_free_path_1e-16_ohm_m2": 13.6, "lowest_plasma_frequency_eV": 3.28, "highest_plasma_frequency_eV": 5.86, "resistivity_times_mean_free_path_along_best_axis_1e-16_ohm_m2": 9.42, "resistivity_times_mean_free_path_along_worst_axis_1e-16_ohm_m2": 22.2}, "structure": {"cell": {"a": 4.218, "b": 5.846, "c": 8.925}, "sites": [["Ca", "4i", 0, 0, 0.2985], ["Rh", "4g", 0, 0.2706, 0], ["Sn", "2b", 0, 0.5, 0.5]], "relaxed_in": "r²SCAN", "starting_structure": "a calculated one from the Alexandria database"}, "ground_state": {"method": "r²SCAN", "program": "dft", "energy_above_hull_meV_per_atom": 37, "magnetic_order": "none"}, "notes_on_the_results": {"notes": ["The plasma frequency is 5.86 eV along a, 4.26 along b and 3.28 along c, with a root mean square of 4.59. On their own k-mesh, these sums have 0.61 states per eV and atom at the Fermi level.", "The resistivity times λ is 9.42 × 10⁻¹⁶ Ω m² along a, 14.4 along b and 22.2 along c, with a harmonic mean of 13.6.", "The remaining notes are on the crystal's structure and ground state.", "Another structure of this formula, one from OQMD in space group C2/c, lies 34 meV per atom below the crystal."]}, "run_times": {"this_property": ["r²SCAN single point with band energies, 5 runs (5 atoms, 576 k-points): from 14 s (bands at 136 k-points) to 26 s (bands at 320 k-points) on 4 vCPUs (AMD EPYC), summing to 1.8 min.", "r²SCAN single point with band energies, 2 runs (5 atoms, 576 k-points): 12 s (bands at 820 k-points) and 17 s (bands at 2,158 k-points) on 16 vCPUs (AMD EPYC).", "BoltzTraP2, band interpolation and Boltzmann transport, 4 runs (5 atoms, 4 bands): from 5 s (136 irreducible k-points) to 27 s (2,158 irreducible k-points) on 4 vCPUs (AMD EPYC), summing to 43 s.", "Together these used 18 vCPU-minutes."]}}